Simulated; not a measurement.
{"property": "core-level binding energies and their shifts (XPS)", "surface": "amorphous InGaZnO₄ with 6.9 OH per nm²", "species": "What this step leaves on the surface.", "step": "First ligand exchange, on amorphous InGaZnO₄ with 6.9 OH per nm²: Ti(NMe₂)₄ binds at O–H and loses NMe₂ as HNMe₂", "equation": "O–H* + Ti(NMe₂)₄ → O–Ti(NMe₂)₃* + HNMe₂", "notation": "A star marks what is bound to the surface. NMe₂ is dimethylamido.", "molecules": ["Ti(NMe₂)₄, tetrakis(dimethylamido)titanium (TDMAT)", "HNMe₂, dimethylamine"], "structure_from": "r²SCAN+rVV10 in our DFT code relaxed it, after a search with a learned potential. In that functional the step's energy is -2.29 eV, where a negative one is downhill. That doesn't show that the step occurs, and the product may have lower forms.", "series": ["Core levels after a step on several surfaces: Ti(NMe₂)₄ binds at X–H and loses NMe₂ as HNMe₂, changing the surface", "Core levels after a step on amorphous InGaZnO₄ with 6.9 OH per nm²: M(NMe₂)₄ binds at O–H and loses NMe₂ as HNMe₂, changing the central atom M", "Core levels after a step on amorphous InGaZnO₄ with 6.9 OH per nm²: TiL₄ binds at O–H and loses L as HL, changing the ligand L"], "slab": "The slab was cut from a glass that the learned potential PET-MAD-S 1.6 quenched from the melt, and that r²SCAN+rVV10 relaxed to zero stress. Its lower part is held, and carries three split water molecules. That potential placed the water, and annealed the slab, and r²SCAN+rVV10 then chose among several forms. Here its cell has 55 O, 12 Zn, 12 In, 12 Ga, 31 H, Ti, 6 C and 3 N in all, on 1.16 nm², which makes 0.86 of the added species per nm². This is one patch of 1.2 nm² of one glass, whose sites differ from each other and from other patches'. The clean face is metastable, as a rearranged form of a slab of 105 atoms lies about 0.4 eV lower in r²SCAN+rVV10.", "definition": "A binding energy is the energy that takes one electron out of that atom's core shell, with the other electrons relaxed and the nuclei held, as in the main line of an X-ray photoelectron spectrum (XPS). It counts from the clean face's vacuum level, with the substrate's own lines held where they are on the clean face, as spectra are aligned in practice. A measured spectrum counts from the sample's Fermi level, and so lies several eV lower, so it's the distances between the lines here, the substrate's included, that compare with one. A shift is this line less the other, so that a positive one is a higher binding energy. Its initial-state part is the change in the depth of the shell's Kohn–Sham level without a hole, and its final-state part is the rest, which is negative where the hole is better screened. Satellites, multiplets and vibrations are left out.", "method": "Plane-wave PAW DFT in VASP 6.6.1, in r²SCAN, HSE06 and PBEsol, all on that one structure, with a cutoff of 450 eV, real-space projectors, Gaussian smearing of 0.05 eV, the Γ point, and the Coulomb kernel cut off across the vacuum. The PAW files are O, Zn, In_d, Ga_d, H, Ti_sv, C and N_GW. Each energy is the difference of two self-consistent total energies, with and without the hole (ΔSCF). The hole is spherical and has no spin, and the rest of the core is frozen. The runs have no spin. The electron leaves the slab. Our own classical correction turns the thin slab, with a hole in every cell, into a thick solid with one hole. It treats the hole as a charge in a layered dielectric (after Komsa and Pasquarello, Phys. Rev. Lett. 110, 095505, 2013), whose permittivity is the slab's own answer to a field in r²SCAN. With a hole the bands' fillings are held, with few or no empty bands, so VASP's warnings of too few bands and of their order are expected. The energy is minimised until a step gains under 3 meV, or for at most 16 steps (twice, if those still gain over 30), in PBEsol from the ground state's orbitals, and then in each other functional from the last one's. That aims at the state which grows out of the ground state, though where the hole pulls an empty level down, electrons can drift into it. Charges are Bader's, from critic2, and count the hole's own. They're only a rough guide to a shift, since a hole makes its atom's basin swell, and the border between two atoms of one element moves easily. So a species' gain of Bader electrons overstates what the hole draws from the slab, most of all where its atom is bonded to the surface. A bond here is a distance within about 0.4 Å of the sum of two covalent radii.", "scale": "The calculation gives only differences, so each functional is made to match one measured line of each element, which no shift depends on: Ti 2p3/2 at 453.8 eV from the Fermi level in titanium (as given by the X-Ray Data Booklet), with HSE06 made to match r²SCAN on TiCl4 gas instead; N 1s at 405.52 eV in NH3 gas (as given by Jana and Herbert, 2023); C 1s at 290.84 eV in CH4 gas (as given by Wang and Chong, 2025); O 1s at 539.9 eV in H2O gas (as given by Ozaki et al., 2016); Ga 2p3/2 at 1116.4 eV from the Fermi level in gallium (as given by the X-Ray Data Booklet), with HSE06 made to match r²SCAN on GaMe3 gas instead; In 3d5/2 at 443.9 eV from the Fermi level in indium (as given by the X-Ray Data Booklet), with HSE06 made to match r²SCAN on InMe3 gas instead; Zn 2p3/2 at 1021.8 eV from the Fermi level in zinc (as given by the X-Ray Data Booklet), with HSE06 made to match r²SCAN on ZnMe2 gas instead. ", "known_errors": "Our lab check was on OH, water and small molecules on oxides, half of them on TiO₂. r²SCAN missed 14 measured shifts between two lines of one element in one sample by 0.30 eV on average, or 11% of their mean size (HSE06 by 0.31 eV and PBEsol by 0.29 eV), and by 1.1 at most, and had the right sign in 14 of the 14 of 0.2 eV or more. It missed 4 distances between lines of unlike elements by 0.34 eV on average, or 0.16% (HSE06 by 0.26 eV and PBEsol by 0.53 eV), and by 0.5 at most. That met our own marks. It had no case like this one, with such a species on this sort of substrate, so these values' errors may be larger. A transition metal's own line in a compound is less sure: r²SCAN missed 6 measured shifts of Ti, Cr, Fe and Co between gases by 0.45 eV on average, or 18% (HSE06 by 0.30 eV). The scale of Ti, Ga, In and Zn is set in a metallic crystal, and carries over to other materials less well. On such scales r²SCAN's binding energies of gases were off from measurements by -0.1 to +0.1 eV for Sn, -1.2 to -0.3 eV for Ti, -1.1 to -0.3 eV for Cr, +0.3 to +0.4 eV for Fe and +0.2 to +0.9 eV for Co (at most 0.3%), and no other element was tested. A distance between such a line and another element's has that error too, and shifts between like compounds should be surer. On the molecules by which we chose the PAW files, r²SCAN's shifts differed on average from those of all-electron PySCF, whose whole core relaxes, by 0.09 eV for Ti (3%; 3 molecules; 0.10 eV in the final-state part alone), 0.04 eV for N (1%; 8 molecules; 0.02 eV in the final-state part alone), 0.05 eV for C (1%; 10 molecules; 0.03 eV in the final-state part alone), 0.03 eV for O (2%; 8 molecules; 0.05 eV in the final-state part alone), 0.04 eV for Ga (2%; 4 molecules; 0.29 eV in the final-state part alone), 0.04 eV for In (2%; 3 molecules; 0.08 eV in the final-state part alone) and 0.14 eV for Zn (6%; 3 molecules; 0.29 eV in the final-state part alone). In tests on a few insulators and semiconductors, a line moved by 0.03 eV on average and 0.16 at most with the holes twice as far apart, at the same coverage (21 holes, in PBEsol); by 0.03 eV on average and 0.10 at most with a thicker slab (9 holes, in PBEsol); by 0.01 eV on average and 0.08 at most with a finer k-mesh (15 holes, in PBEsol); by 0.03 eV on average and 0.13 at most with a cutoff of 600 eV and exact projectors (9 holes, in r²SCAN). Between our thin slabs of one compound, the distance of the substrate's own lines from each other varies by up to about 0.4 eV (0.7 in SrTiO₃). No shift of a surface species from a free molecule was checked against measurements, and such a one also has the error of the face's vacuum level. The lines are for this coverage, and include the field of the species in the other cells. In three PBEsol tests outside metals, a quarter of the coverage moved a line by 0.14 to 0.37 eV, or 14 to 27% of the species' change to the vacuum level. A line also depends on its structure: bonds 0.02 Å shorter moved one molecule's Hf 4f by 0.22 eV.", "doubts_on_the_structure": ["Each line's atom is described by its bonds in the structure that was used."], "substrate": {"about": "Its own lines are of a hole on one atom near the clean slab's middle, which is only 5 Å under its outermost atoms, moved by their initial-state shifts to the mean of that element's atoms there.", "binding_energy_eV": {"In 3d5/2": {"r²SCAN": 448.97, "HSE06": 449.05, "PBEsol": 448.82}, "Ga 2p3/2": {"r²SCAN": 1121.72, "HSE06": 1121.84, "PBEsol": 1121.49}, "Zn 2p3/2": {"r²SCAN": 1025.85, "HSE06": 1025.97, "PBEsol": 1025.75}, "O 1s": {"r²SCAN": 534.55, "HSE06": 534.54, "PBEsol": 534.64}}, "standard_deviation_of_those_atoms'_levels_in_r²SCAN_eV": {"In": 0.35, "Ga": 0.36, "Zn": 0.21, "O": 0.43}, "electronic_permittivity_in_the_slab's_middle_in_r²SCAN": 4.0, "change_of_the_vacuum_level_from_the_clean_face's_in_r²SCAN_eV": -0.29}, "lines": [{"line": "Ti 2p3/2", "atom": "Ti1", "which_is": "Ti in C6H18N3Ti, bonded to 3 N, and to 2 O of the surface", "atoms_like_it_with_itself": 1, "bond_lengths_ang": {"N": [1.9, 1.95, 2.23], "surface O": [1.9, 1.98]}, "height_over_the_clean_face's_outermost_heavy_atom_ang": 0.9, "binding_energy_eV": {"r²SCAN": 461.04, "HSE06": 461.13, "PBEsol": 460.7}, "shifts": [{"from": "free Ti(NMe2)4's Ti bonded to 4 N", "eV": {"r²SCAN": 0.46, "HSE06": 0.56, "PBEsol": 0.4}, "initial-state_part_in_r²SCAN_eV": 1.35, "final-state_part_in_r²SCAN_eV": -0.89}], "in_r²SCAN": {"bader_charge_without_and_with_the_hole_e": [2.13, 1.87], "species'_gain_of_bader_electrons_with_the_hole": 0.43, "correction_for_the_hole's_images_already_included_eV": 3.12}}, {"line": "N 1s", "atom": "N2", "which_is": "N in C6H18N3Ti, bonded to 2 C and Ti, and to Ga of the surface", "atoms_like_it_with_itself": 1, "bond_lengths_ang": {"C": [1.47, 1.47], "Ti": [2.23], "surface Ga": [1.96]}, "height_over_the_clean_face's_outermost_heavy_atom_ang": 0.8, "binding_energy_eV": {"r²SCAN": 403.36, "HSE06": 403.51, "PBEsol": 403.48}, "shifts": [{"from": "free Ti(NMe2)4's N bonded to 2 C and Ti", "eV": {"r²SCAN": 0.53, "HSE06": 0.61, "PBEsol": 0.48}, "initial-state_part_in_r²SCAN_eV": 1.35, "final-state_part_in_r²SCAN_eV": -0.82}], "in_r²SCAN": {"bader_charge_without_and_with_the_hole_e": [-1.25, -1.2], "species'_gain_of_bader_electrons_with_the_hole": 0.27, "correction_for_the_hole's_images_already_included_eV": 3.06}}, {"line": "C 1s", "atom": "C3", "which_is": "C in C6H18N3Ti, bonded to 3 H and N", "atoms_like_it_with_itself": 6, "bond_lengths_ang": {"H": [1.09, 1.1, 1.1], "N": [1.45]}, "height_over_the_clean_face's_outermost_heavy_atom_ang": 2.0, "binding_energy_eV": {"r²SCAN": 290.22, "HSE06": 290.28, "PBEsol": 290.16}, "shifts": [{"from": "free Ti(NMe2)4's C bonded to 3 H and N (the mean of 8 such atoms, at 290.83 eV in r²SCAN, which lie from 290.77 to 290.88)", "eV": {"r²SCAN": -0.61, "HSE06": -0.57, "PBEsol": -0.64}, "initial-state_part_in_r²SCAN_eV": 0.27, "final-state_part_in_r²SCAN_eV": -0.88}], "in_r²SCAN": {"bader_charge_without_and_with_the_hole_e": [0.38, -0.75], "species'_gain_of_bader_electrons_with_the_hole": 0.15, "range_of_the_like_atoms'_initial-state_shifts_from_this_one_eV": [-0.09, 0.39], "correction_for_the_hole's_images_already_included_eV": 3.19}}, {"line": "N 1s", "atom": "N4", "which_is": "N in C6H18N3Ti, bonded to 2 C and Ti", "atoms_like_it_with_itself": 2, "bond_lengths_ang": {"C": [1.45, 1.45], "Ti": [1.95]}, "height_over_the_clean_face's_outermost_heavy_atom_ang": 2.1, "binding_energy_eV": {"r²SCAN": 402.1, "HSE06": 402.18, "PBEsol": 402.26}, "shifts": [{"from": "free Ti(NMe2)4's N bonded to 2 C and Ti", "eV": {"r²SCAN": -0.73, "HSE06": -0.71, "PBEsol": -0.73}, "initial-state_part_in_r²SCAN_eV": 0.22, "final-state_part_in_r²SCAN_eV": -0.95}], "in_r²SCAN": {"bader_charge_without_and_with_the_hole_e": [-1.22, -1.19], "species'_gain_of_bader_electrons_with_the_hole": 0.24, "range_of_the_like_atoms'_initial-state_shifts_from_this_one_eV": [0.0, 0.33], "correction_for_the_hole's_images_already_included_eV": 3.18}}, {"line": "O 1s", "atom": "O5", "which_is": "surface O bonded to Zn and Ga, and to Ti of the species", "atoms_like_it_with_itself": 1, "bond_lengths_ang": {"Zn": [1.88], "Ga": [1.94], "species Ti": [1.98]}, "height_over_the_clean_face's_outermost_heavy_atom_ang": -0.6, "binding_energy_eV": {"r²SCAN": 534.44, "HSE06": 534.43, "PBEsol": 534.58}, "shifts": [{"from": "the substrate's own line", "eV": {"r²SCAN": -0.11, "HSE06": -0.11, "PBEsol": -0.07}, "initial-state_part_in_r²SCAN_eV": -0.3, "final-state_part_in_r²SCAN_eV": 0.19}], "in_r²SCAN": {"bader_charge_without_and_with_the_hole_e": [-1.27, -0.79], "correction_for_the_hole's_images_already_included_eV": 2.94}}, {"line": "Ga 2p3/2", "atom": "Ga6", "which_is": "surface Ga bonded to 3 O, and to N of the species", "atoms_like_it_with_itself": 1, "bond_lengths_ang": {"O": [1.83, 1.84, 1.89], "species N": [1.96]}, "height_over_the_clean_face's_outermost_heavy_atom_ang": -1.0, "binding_energy_eV": {"r²SCAN": 1121.91, "HSE06": 1122.04, "PBEsol": 1121.68}, "shifts": [{"from": "the substrate's own line", "eV": {"r²SCAN": 0.2, "HSE06": 0.2, "PBEsol": 0.19}, "initial-state_part_in_r²SCAN_eV": 0.02, "final-state_part_in_r²SCAN_eV": 0.18}], "in_r²SCAN": {"bader_charge_without_and_with_the_hole_e": [1.84, 2.21], "correction_for_the_hole's_images_already_included_eV": 2.89}}, {"line": "O 1s", "atom": "O7", "which_is": "surface O bonded to Ga and In, and to Ti of the species", "atoms_like_it_with_itself": 1, "bond_lengths_ang": {"Ga": [1.96], "In": [2.09], "species Ti": [1.9]}, "height_over_the_clean_face's_outermost_heavy_atom_ang": -0.4, "binding_energy_eV": {"r²SCAN": 534.87, "HSE06": 534.89, "PBEsol": 534.94}, "shifts": [{"from": "the substrate's own line", "eV": {"r²SCAN": 0.32, "HSE06": 0.35, "PBEsol": 0.3}, "initial-state_part_in_r²SCAN_eV": 0.23, "final-state_part_in_r²SCAN_eV": 0.09}], "in_r²SCAN": {"bader_charge_without_and_with_the_hole_e": [-1.24, -0.78], "correction_for_the_hole's_images_already_included_eV": 2.94}}], "agreement_of_the_functionals": {"shifts_whose_sign_they_agree_on": 6, "shifts_whose_sign_they_disagree_on": 0, "other_shifts_within_0.1_eV_of_zero_in_one_or_more": 1, "their_mean_span": "0.07 eV, or 17% of the shifts' mean size"}, "clean_face's_top_atoms'_binding_energies_in_r²SCAN_eV": ["O bonded to H, Ga and In, 2.7 Å deep: 535.99", "O bonded to H, Ga and In, 0.3 Å deep: 537.20", "Ga bonded to 4 O, 2.0 Å deep: 1121.90", "Ga bonded to 4 O, 2.5 Å deep: 1122.23", "O bonded to H and Ga, 0.0 Å deep: 536.09", "O bonded to H and Ga, 0.4 Å deep: 536.46", "O bonded to H and 2 Zn, 1.8 Å deep: 536.45", "O bonded to H, In and Zn, 0.5 Å deep: 535.83", "Ga bonded to 5 O, 1.8 Å deep: 1122.26"], "structure": {"about": "In Å, with z along the outward normal. The atoms with lines are numbered, and the rest of the species and the slab's nearest atoms follow.", "cell_ang": [[10.829, 0.0, 0.0], [0.318, 10.751, 0.0], [0.0, 0.0, 26.0]], "atoms": ["Ti1 0.00 0.00 0.00", "N2 -2.18 0.46 -0.07", "C3 1.24 2.43 1.15", "N4 -0.32 -1.52 1.18", "O5 0.01 1.34 -1.45", "Ga6 -2.62 0.84 -1.94", "O7 0.92 -1.06 -1.28", "C -3.08 -0.61 0.40", "C -2.39 1.65 0.77", "H -4.13 -0.30 0.31", "H -2.95 -1.51 -0.21", "H -2.87 -0.87 1.44", "H -1.76 2.47 0.42", "H -2.14 1.44 1.81", "H -3.44 1.99 0.73", "C -0.41 -1.46 2.63", "C -0.63 -2.85 0.72", "H -0.18 -0.45 2.98", "H 0.29 -2.16 3.10", "H -1.42 -1.72 2.98", "H -0.64 -2.90 -0.37", "H 0.10 -3.59 1.09", "H -1.62 -3.19 1.08", "N 1.11 0.99 1.19", "C 2.25 0.37 1.83", "H 0.37 2.90 0.70", "H 1.36 2.83 2.17", "H 2.12 2.74 0.57", "H 2.16 -0.72 1.81", "H 3.19 0.65 1.33", "H 2.33 0.68 2.88", "O -4.35 0.30 -2.19", "O -2.35 2.58 -2.48", "Zn -0.45 3.06 -2.07", "O -1.50 -0.31 -2.92", "Ga 0.42 0.04 -2.83", "In 1.72 -2.70 -2.30", "H -4.65 0.61 -3.06", "H 0.91 -4.83 -0.82", "H -1.69 -5.99 -0.37", "O -0.86 -3.21 -2.99", "O 1.23 -1.25 -3.98", "O -0.98 -6.00 -1.02", "O 1.49 1.31 -3.75", "H 1.99 1.97 -3.23", "H 3.68 3.49 -1.88", "O 1.66 -4.60 -1.39", "H 3.99 -1.30 -1.58", "Ga -2.17 -1.95 -3.44", "Zn -1.35 -5.02 -2.69", "O 3.86 -2.07 -2.14", "Ga -3.65 3.87 -2.77", "O -3.38 0.40 -5.21", "O -4.89 4.13 -1.47", "O 3.14 3.38 -2.68"]}, "run_times": ["the ground state of a slab in VASP, in PBEsol and then r²SCAN and then HSE06, with its answer to a field (132 atoms): 1,926 s on 16 vCPUs (AMD EPYC).", "a core hole of a slab in VASP, in PBEsol and then r²SCAN and then HSE06, 7 runs (132 atoms): 1,300 to 2,092 s each on 16 vCPUs (AMD EPYC)."]}